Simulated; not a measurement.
{"material": "amorphous Sc₀.₉La₀.₁O₁.₅ on GaN", "family": "amorphous insulators on GaN and silicon carbide", "design": {"channel": "GaN", "host": "Sc", "guest": "La", "share": 0.1, "nitrogen": 0}, "what": "one cell of amorphous Sc₀.₉La₀.₁O₁.₅", "formula": "La4Sc38O63", "method": "Quenched from the melt with the learned potential PET-MAD, which also gave the vibrations, and relaxed with its cell in r²SCAN (our DFT code). The gap with vibrations is from one snapshot, so its difference from the gap at rest is noisy. A gap is at Γ. It passes over one filled level for every 20 anions, and up to as many empty ones that are spread over fewer than ten atoms. Our DFT code is version 0.2.0, and VASP is version 6.6.1, in our patched build r10. PET-MAD gives forces in two ways, as the gradient of its energy and by a quicker direct prediction, which needn't agree with it. This cell was quenched with the gradient, and the glasses in the method's own check against measurements with the direct forces. The optical permittivity is from r²SCAN in VASP.", "check_against_measurements": {"summary": "Barriers for holes were compared with 18 photoemission values from three groups, mostly of simple oxides on GaN. A change of insulator within one group's values was 0.63 eV off, against 1.03 eV for predicting no change, but among the metal oxides alone it was hardly better than predicting no change. Barriers for electrons failed the same check (1.6 eV off, no better than no change), and oxynitrides, the interface's own dipole and the other properties are unchecked.", "properties": {"barrier for holes": {"bar": "missed, with an error in a change of 0.63 eV, where 0.5 was allowed and predicting no change gives 1.03", "least_change_taken_as_resolved": "0.65 eV"}}, "failed": {"barrier for electrons": "an error in a change of 1.63 eV, against a bar of 0.50 and 1.60 for predicting no change"}}, "known_limit": "Against 12 measured cases on GaN and SiC, ten of this method's conduction edges were within about 0.8 eV, as often high as low. MgO's was about 3 eV too low, and that of an oxide of Al and Ti 1.5 eV too high. So a change in the barrier for electrons between insulators was no better than predicting none.", "caveats": ["By our own rule, a cell is partly crystallised if its cations' strongest Bragg peak is over half a perfect crystal's. Glassy ones have 0.15 to 0.4 of it, and some lie between.", "The hybrid's gaps of these glasses can miss those of real films by about 2 eV either way. Silica's is 9.9 eV against a measured 8.9 (Afanas'ev and Stesmans, 2000), and MgO's barriers on GaN are 2.3 eV for holes and 0.1 for electrons, against a measured 1.2 and 2.8 (Supardan and colleagues, 2019)."], "quench_ps": 14.1, "partly_crystallised": false, "density_g_cm3": 4.047, "optical_permittivity_zz": 4.216, "gap_ev": {"r2scan": 4.156, "hse06": 5.355, "dielectric_dependent_pbe0": 5.987, "dielectric_dependent_pbe0_with_vibrations": 5.911}, "cations": {"La": {"anions_around": 7.5, "median_bond_angstrom": 2.463}, "Sc": {"anions_around": 5.921, "median_bond_angstrom": 2.122}}, "largest_force_left_ev_angstrom": 0.035, "structure_from_learned_potential": {"lattice_angstrom": [[11.044, 0.0, 0.0], [0.0, 11.044, 0.0], [0.0, 0.0, 11.044]], "sites_fractional": [["O", 0.9964, 0.0035, 0.4864], ["O", 0.8017, 0.9966, 0.3304], ["O", 0.5184, 0.1831, 0.6224], ["O", 0.3, 0.5516, 0.9572], ["O", 0.837, 0.993, 0.8302], ["O", 0.3624, 0.1438, 0.3236], ["Sc", 0.5334, 0.9182, 0.0064], ["Sc", 0.5439, 0.7064, 0.2711], ["Sc", 0.6658, 0.3066, 0.6565], ["O", 0.7972, 0.957, 0.6004], ["Sc", 0.4576, 0.481, 0.579], ["O", 0.7192, 0.6525, 0.197], ["O", 0.349, 0.3594, 0.4761], ["Sc", 0.9189, 0.6528, 0.7895], ["Sc", 0.6977, 0.6778, 0.0144], ["O", 0.0169, 0.7692, 0.3911], ["Sc", 0.8611, 0.7082, 0.2914], ["Sc", 0.6572, 0.3706, 0.9722], ["O", 0.9444, 0.8324, 0.1665], ["O", 0.2785, 0.0377, 0.7295], ["Sc", 0.488, 0.2327, 0.4343], ["Sc", 0.4001, 0.4127, 0.8802], ["Sc", 0.6742, 0.929, 0.4668], ["O", 0.5017, 0.0493, 0.1407], ["O", 0.5946, 0.5843, 0.398], ["O", 0.0386, 0.56, 0.0718], ["Sc", 0.1815, 0.0036, 0.5648], ["O", 0.1007, 0.9323, 0.9786], ["O", 0.5432, 0.7546, 0.0878], ["O", 0.5607, 0.6375, 0.6288], ["La", 0.6813, 0.4321, 0.2871], ["O", 0.9976, 0.1536, 0.2781], ["O", 0.5554, 0.9112, 0.6324], ["O", 0.3533, 0.8713, 0.9623], ["Sc", 0.9266, 0.0638, 0.6811], ["O", 0.5831, 0.023, 0.8543], ["Sc", 0.9335, 0.8221, 0.5562], ["O", 0.2487, 0.3206, 0.9353], ["O", 0.0015, 0.4799, 0.81], ["La", 0.1995, 0.5938, 0.718], ["O", 0.7802, 0.7714, 0.4417], ["O", 0.2047, 0.744, 0.1224], ["O", 0.5656, 0.5346, 0.9593], ["Sc", 0.1818, 0.433, 0.0585], ["Sc", 0.7005, 0.8816, 0.7513], ["Sc", 0.733, 0.1148, 0.9268], ["La", 0.1159, 0.1618, 0.9308], ["O", 0.3786, 0.8479, 0.2223], ["O", 0.0959, 0.7195, 0.8498], ["O", 0.3411, 0.6195, 0.52], ["Sc", 0.4312, 0.7721, 0.5781], ["O", 0.5326, 0.8283, 0.4053], ["Sc", 0.4639, 0.0461, 0.716], ["Sc", 0.9249, 0.4622, 0.9803], ["O", 0.0596, 0.9244, 0.6894], ["O", 0.9131, 0.111, 0.0225], ["O", 0.6251, 0.7633, 0.8658], ["O", 0.0267, 0.3221, 0.0452], ["O", 0.7472, 0.2748, 0.8352], ["O", 0.1686, 0.9682, 0.2779], ["O", 0.3171, 0.4183, 0.7048], ["O", 0.7004, 0.2064, 0.0797], ["Sc", 0.1861, 0.1591, 0.2859], ["Sc", 0.0264, 0.5482, 0.4605], ["O", 0.5485, 0.4226, 0.7474], ["O", 0.5988, 0.3685, 0.4979], ["O", 0.7813, 0.4709, 0.6468], ["O", 0.3113, 0.773, 0.7177], ["Sc", 0.054, 0.7324, 0.0284], ["O", 0.4905, 0.2962, 0.9888], ["Sc", 0.9931, 0.9494, 0.3044], ["Sc", 0.7237, 0.6113, 0.5283], ["O", 0.0168, 0.6592, 0.6107], ["Sc", 0.8863, 0.2424, 0.1436], ["O", 0.5811, 0.0707, 0.3848], ["O", 0.7161, 0.959, 0.0618], ["O", 0.3938, 0.6005, 0.2267], ["Sc", 0.9345, 0.3591, 0.6869], ["Sc", 0.4083, 0.2181, 0.1369], ["O", 0.2512, 0.3385, 0.2002], ["O", 0.7742, 0.2386, 0.3001], ["Sc", 0.2133, 0.3017, 0.5949], ["O", 0.8607, 0.5468, 0.3894], ["Sc", 0.6723, 0.0802, 0.2111], ["O", 0.0411, 0.2079, 0.7297], ["O", 0.1639, 0.5357, 0.3487], ["O", 0.7853, 0.5511, 0.892], ["O", 0.796, 0.4105, 0.0975], ["O", 0.3119, 0.9019, 0.4839], ["Sc", 0.3704, 0.6886, 0.0569], ["Sc", 0.8716, 0.1486, 0.4186], ["Sc", 0.6365, 0.5837, 0.7857], ["Sc", 0.4227, 0.9725, 0.3391], ["O", 0.8363, 0.2172, 0.5902], ["La", 0.232, 0.7377, 0.3397], ["Sc", 0.2035, 0.8771, 0.819], ["O", 0.4925, 0.3336, 0.2661], ["O", 0.0694, 0.4083, 0.5699], ["O", 0.8762, 0.7536, 0.9492], ["Sc", 0.3308, 0.4502, 0.3159], ["Sc", 0.8919, 0.9284, 0.0095], ["O", 0.1843, 0.165, 0.4859], ["Sc", 0.2483, 0.9329, 0.106], ["O", 0.7937, 0.7286, 0.6812], ["O", 0.2479, 0.1175, 0.1027]]}, "structure_after_r2scan": {"lattice_angstrom": [[10.993, -0.035, 0.17], [-0.035, 11.137, 0.095], [0.17, 0.095, 10.969]], "sites_fractional": [["O", 0.9963, 0.0058, 0.4846], ["O", 0.8024, 0.9967, 0.3293], ["O", 0.5184, 0.18, 0.6253], ["O", 0.3006, 0.5515, 0.9614], ["O", 0.8376, 0.9916, 0.828], ["O", 0.3625, 0.1433, 0.326], ["Sc", 0.5344, 0.9176, 0.012], ["Sc", 0.542, 0.7026, 0.273], ["Sc", 0.6634, 0.3041, 0.6549], ["O", 0.7962, 0.959, 0.5979], ["Sc", 0.4613, 0.4839, 0.5737], ["O", 0.7182, 0.6508, 0.1994], ["O", 0.3501, 0.3602, 0.4777], ["Sc", 0.9207, 0.6552, 0.7903], ["Sc", 0.6979, 0.6746, 0.0137], ["O", 0.0141, 0.7737, 0.3879], ["Sc", 0.86, 0.7101, 0.2906], ["Sc", 0.6583, 0.368, 0.9717], ["O", 0.9439, 0.8349, 0.1652], ["O", 0.2755, 0.0381, 0.728], ["Sc", 0.4858, 0.231, 0.4354], ["Sc", 0.4019, 0.4147, 0.8797], ["Sc", 0.6722, 0.9288, 0.4668], ["O", 0.5024, 0.048, 0.1465], ["O", 0.5857, 0.5794, 0.4053], ["O", 0.0374, 0.5607, 0.0748], ["Sc", 0.1826, 0.0059, 0.5608], ["O", 0.1024, 0.933, 0.9776], ["O", 0.544, 0.7518, 0.0888], ["O", 0.5595, 0.6394, 0.6315], ["La", 0.6845, 0.4312, 0.2917], ["O", 0.998, 0.1549, 0.2747], ["O", 0.5549, 0.91, 0.6332], ["O", 0.3576, 0.8734, 0.9621], ["Sc", 0.9288, 0.0634, 0.6769], ["O", 0.5853, 0.0218, 0.8549], ["Sc", 0.9333, 0.8224, 0.5548], ["O", 0.249, 0.3235, 0.9356], ["O", 0.0013, 0.4816, 0.8087], ["La", 0.1994, 0.5928, 0.7172], ["O", 0.7778, 0.7719, 0.4419], ["O", 0.2026, 0.7462, 0.124], ["O", 0.565, 0.5311, 0.9587], ["Sc", 0.1809, 0.4321, 0.0613], ["Sc", 0.6998, 0.8821, 0.7512], ["Sc", 0.7346, 0.1143, 0.9245], ["La", 0.1199, 0.1631, 0.9291], ["O", 0.3784, 0.8472, 0.2195], ["O", 0.0948, 0.7206, 0.8506], ["O", 0.3409, 0.6228, 0.5194], ["Sc", 0.4314, 0.7726, 0.5778], ["O", 0.5333, 0.829, 0.4014], ["Sc", 0.463, 0.0418, 0.7201], ["Sc", 0.9267, 0.4649, 0.9824], ["O", 0.0593, 0.9225, 0.6859], ["O", 0.9141, 0.1106, 0.0187], ["O", 0.627, 0.7605, 0.8664], ["O", 0.0262, 0.3239, 0.0441], ["O", 0.7537, 0.277, 0.8322], ["O", 0.1704, 0.9711, 0.2794], ["O", 0.3169, 0.4202, 0.7047], ["O", 0.7002, 0.2052, 0.0768], ["Sc", 0.1861, 0.1608, 0.2867], ["Sc", 0.023, 0.5454, 0.4632], ["O", 0.5498, 0.4222, 0.7451], ["O", 0.5998, 0.3644, 0.4966], ["O", 0.7807, 0.4726, 0.6448], ["O", 0.3133, 0.7723, 0.7205], ["Sc", 0.053, 0.7328, 0.0316], ["O", 0.4909, 0.2939, 0.9853], ["Sc", 0.9933, 0.9505, 0.3022], ["Sc", 0.7228, 0.6127, 0.5284], ["O", 0.0199, 0.6611, 0.6078], ["Sc", 0.886, 0.2404, 0.1404], ["O", 0.58, 0.0703, 0.3866], ["O", 0.7165, 0.9612, 0.0628], ["O", 0.3915, 0.6008, 0.2272], ["Sc", 0.9285, 0.3577, 0.6931], ["Sc", 0.4113, 0.2173, 0.1386], ["O", 0.2515, 0.3358, 0.2028], ["O", 0.7728, 0.2358, 0.2994], ["Sc", 0.2086, 0.3022, 0.5998], ["O", 0.8582, 0.5496, 0.3899], ["Sc", 0.6738, 0.08, 0.212], ["O", 0.0427, 0.2084, 0.7286], ["O", 0.1631, 0.535, 0.3497], ["O", 0.7868, 0.5514, 0.8915], ["O", 0.7936, 0.4079, 0.0969], ["O", 0.3123, 0.9013, 0.4835], ["Sc", 0.3696, 0.6899, 0.0572], ["Sc", 0.8703, 0.1466, 0.4179], ["Sc", 0.6384, 0.5823, 0.7857], ["Sc", 0.4242, 0.9728, 0.3339], ["O", 0.8375, 0.2173, 0.5895], ["La", 0.2315, 0.7378, 0.3431], ["Sc", 0.2008, 0.8769, 0.816], ["O", 0.4948, 0.3333, 0.2647], ["O", 0.0671, 0.4086, 0.5727], ["O", 0.8751, 0.7532, 0.9515], ["Sc", 0.3296, 0.4491, 0.3164], ["Sc", 0.8924, 0.9287, 0.0067], ["O", 0.1818, 0.1697, 0.4867], ["Sc", 0.2482, 0.9339, 0.1048], ["O", 0.7962, 0.7295, 0.6813], ["O", 0.2523, 0.1177, 0.1008]]}, "run_times": ["r²SCAN and HSE06 on the channel's crystal in our DFT code (4 atoms): 11 s on 16 vCPUs (Intel Xeon).", "melt and quench of the insulator on the channel with PET-MAD, 10 runs (287 atoms): 1,074 to 1,671 s each on 16 vCPUs (AMD EPYC, Intel Xeon).", "r²SCAN relaxation of the stack in our DFT code, 10 runs (377 atoms): 368 to 923 s each on 16 vCPUs (Intel Xeon).", "melt, quench and vibrations of the glass with PET-MAD, on its energy's gradient, 6 runs (105 atoms): 2,249 to 2,379 s each on 4 vCPUs (Intel Xeon).", "r²SCAN relaxation of the glass in our DFT code, 6 runs (105 atoms): 105 to 417 s each on 16 vCPUs (AMD EPYC, Intel Xeon).", "levels of the glass in our DFT code, once with HSE06 and twice with dielectric-dependent PBE0, 6 runs (105 atoms): 243 to 606 s each on 16 vCPUs (AMD EPYC, Intel Xeon)."]}